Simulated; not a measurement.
{"formula": "HfIr2Zn", "space_group": "P4/mmm", "property": "relaxed structure and formation energy", "method": {"name": "r²SCAN", "program": "dft", "known_error": "On alloys and other crystals with few anions or none in our tests, it missed measured formation enthalpies by 0.05 eV per atom and volumes by 1.5% on average. Its competing phases and elements may have used any of our builds. Put on one zero, their energies agreed within 0.13 meV per atom in nine of ten, but about one magnetic run in fifty ended in another state."}, "notes": ["A learned potential took the relaxation's first steps, and DFT finished it. No distortion of lower symmetry was looked for, except any that an order of spins or orbitals brings, so the crystal may be unstable against one.", "The values with spin–orbit coupling rest on a further run, with no atom moved. All the others leave it out.", "The hull is built from a list of measured and predicted phases of these elements, in the same method. Most of those were relaxed by a learned potential and then loosely by DFT, which in a few left the potential's cell as it was.", "In our tests the cohesive energies of 22 transition metals missed by 0.4 eV per atom on average, and a compound carries its elements' errors in proportion.", "The states at the Fermi level are averaged over about 0.1 eV.", "The formation energy is relative to hcp Hf, fcc Ir and hcp Zn."], "caution": "Some of these results are doubtful; see the notes after them.", "structure": {"cell": {"a": 3.216, "c": 5.974}, "sites": [["Hf", "1a", 0, 0, 0], ["Ir", "2h", 0.5, 0.5, 0.2612], ["Zn", "1b", 0, 0, 0.5]], "relaxed_in": "r²SCAN", "before_relaxation": {"source": "a calculated one from the Open Quantum Materials Database", "space_group": "P4/mmm", "cell": {"a": 3.239, "c": 6.006}, "sites": [["Hf", "1a", 0, 0, 0], ["Ir", "2h", 0.5, 0.5, 0.2599], ["Zn", "1b", 0, 0, 0.5]]}}, "values": {"formation_energy_eV_per_atom": -0.774, "energy_above_hull_meV_per_atom": 28, "cohesive_energy_eV_per_atom": 6.29, "band_gap_eV": 0.0, "states_at_fermi_level_per_eV_per_atom": 0.34, "unenhanced_sommerfeld_coefficient_mJ_per_K2_per_mol_of_atoms": 0.8, "density_g_per_cm3": 16.89, "volume_Å3_per_atom": 15.44, "magnetic_order": "none", "formation_energy_with_spin_orbit_eV_per_atom": -0.766, "band_gap_with_spin_orbit_eV": 0.0, "states_at_fermi_level_with_spin_orbit_per_eV_per_atom": 0.32, "dimensions_of_bonding": 3, "is_polar": false, "nearest_neighbours_Å": {"Ir–Zn": 2.68, "Hf–Ir": 2.76}, "neighbours": {"Hf": "8 Ir at 2.76 Å, 2 Zn at 2.99 Å and 4 Hf at 3.22 Å", "Ir": "4 Zn at 2.68 Å, 4 Hf at 2.76 Å and 2 Ir at 2.85 and 3.12 Å", "Zn": "8 Ir at 2.68 Å and 2 Hf at 2.99 Å"}, "shortest_distances_of_other_pairs_Å": {"Zn–Zn": 3.22}, "lowest_mixture_of_other_formulas": [{"formula": "HfIrZn", "space_group": "Cmcm", "share_of_atoms": 0.443, "formation_energy_eV_per_atom": -0.824, "structure_is_from": "OQMD"}, {"formula": "HfIr3", "space_group": "Pm-3m", "share_of_atoms": 0.409, "formation_energy_eV_per_atom": -0.848, "structure_is_from": "the Materials Project"}, {"formula": "Ir4Zn9", "space_group": "I4/mmm", "share_of_atoms": 0.148, "formation_energy_eV_per_atom": -0.305, "structure_is_from": "our own calculations"}], "energy_above_that_mixture_meV_per_atom": -17}, "notes_on_the_results": {"notes": ["In a separate calculation of its elastic constants at 0 K, a strain lowered the structure's energy, so it came out mechanically unstable. These values are for it undistorted.", "The crystal lies 28 meV per atom above another structure of this formula, one from the Materials Project in space group Fm-3m. That structure has a formation energy of −0.802 eV per atom and 15.4 Å³ per atom, and is listed with 4 atoms in its primitive cell. On its own mesh of k-points, that structure's gap is zero in r²SCAN.", "No lower state came from starting with parallel spins."]}, "run_times": {"relaxation_and_ground_state": ["The learned potential PET-MAD, first guess at the structure, which DFT may not use (4 atoms): 12 s on 4 vCPUs (Intel Xeon).", "r²SCAN single point, 4 runs (4 atoms): from 9 s (486 k-points, light settings) to 14 s (486 k-points, spin-polarised, light settings) on 4 vCPUs (Intel Xeon), summing to 45 s.", "r²SCAN relaxation (4 atoms, 576 k-points, 5 steps): 26 s on 4 vCPUs (Intel Xeon).", "r²SCAN relaxation (4 atoms, 3,388 k-points, 5 steps): 19 s on 16 vCPUs (Intel Xeon).", "r²SCAN single point with band energies (4 atoms, 720 k-points, bands at 300 k-points): 14 s on 4 vCPUs (Intel Xeon).", "r²SCAN single point with density of states (4 atoms, 2,250 k-points): 21 s on 4 vCPUs (Intel Xeon).", "r²SCAN+SOC single point with density of states (4 atoms, 2,250 k-points): 19 s on 16 vCPUs (Intel Xeon).", "Together these used 18 vCPU-minutes."]}}